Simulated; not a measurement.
{"formula": "LiUNpSe4", "space_group": "Imma", "property": "magnetic ground state among collinear orders", "method": {"name": "r²SCAN+rVV10", "program": "dft", "known_error": "On compounds of Ce, Yb and the actinides in our tests, it told rightly whether a magnet has a net moment or is an antiferromagnet in 29 of 41, and gave moments to 30 of 43 that have no magnetic order."}, "notes": ["The moments are spins alone, and a site's is that within a sphere whose radius is about 0.4 of its atom's shortest bond.", "A label such as Se1 counts that element's sites, in the structure's order.", "The values with spin–orbit coupling rest on a further run, with no atom moved and the spins started along c. All the others leave it out. A small change in an actinide's spin doesn't show that the coupling matters little.", "The polarisation is averaged over about 0.1 eV.", "A partly filled 5f shell has several states in r²SCAN, and a calculation can end in one that is up to 0.1 eV per atom above the lowest, with another gap and another ranking of the magnetic orders.", "The moments on uranium and neptunium are the spins alone, without the orbital moment, which opposes the spin and is usually as large or larger. The real moments on uranium and neptunium, and their order, may be quite different, or they may vanish.", "The fillings of the 5f orbitals in these states weren't compared, so some of the difference between them may not be a coupling of the spins.", "r²SCAN+rVV10 can give a metal moments that are too large, or that the real one lacks, and can choose the wrong order."], "caution": "Some of these results are doubtful; see the notes after them.", "structure": {"cell": {"a": 8.342, "b": 8.339, "c": 11.743}, "sites": [["Li", "4e", 0, 0.25, 0.6217], ["U", "4c", 0.25, 0.25, 0.25], ["Np", "4a", 0, 0, 0], ["Se", "8h", 0, 0.0149, 0.2479], ["Se", "8i", 0.2427, 0.25, 0.0091]], "relaxed_in": "r²SCAN+rVV10", "starting_structure": "a calculated one from the Alexandria database"}, "values": {"magnetic_order": "ferromagnetic", "kind_of_order_is_decided_in_this_method": true, "net_moment_μB_per_formula_unit": 6.0, "magnetisation_T": 0.34, "site_moments_μB": {"U": 2.12, "Np": 3.63, "Se1": -0.08, "Se2": -0.07}, "spin_polarisation_at_fermi_level_percent": 100, "whole_band_gap_of_the_insulating_spin_eV": 2.9, "with_spin_orbit": {"sizes_of_spin_moments_μB": {"U": 2.0, "Np": 3.47}, "net_spin_moment_μB_per_formula_unit": 5.78}, "without_it_on_the_same_k_points": {"sizes_of_spin_moments_μB": {"U": 2.11, "Np": 3.63}, "net_spin_moment_μB_per_formula_unit": 6.0}, "list_of_orders": [{"order": "parallel spins", "energy_meV_per_magnetic_atom": 0}, {"order": "spins opposed in half of the Np–U pairs at 4.16 Å, none of the U–U pairs at 4.18 Å and none of the Np–Np pairs at 4.18 Å", "energy_meV_per_magnetic_atom": 11.5}, {"order": "spins opposed in 1/4 of the Np–U pairs at 4.16 Å, half of the U–U pairs at 4.18 Å and half of the Np–Np pairs at 4.18 Å", "energy_meV_per_magnetic_atom": 11.9}, {"order": "Np opposed to U (spins opposed in all of the Np–U pairs at 4.16 Å, none of the U–U pairs at 4.18 Å and none of the Np–Np pairs at 4.18 Å)", "energy_meV_per_magnetic_atom": 39}]}, "ground_state": {"method": "r²SCAN+rVV10", "program": "dft", "energy_above_hull_meV_per_atom": null}, "notes_on_the_results": {"notes": ["By their coarse meshes of k-points, the list's energies can be several meV off.", "This is the lowest state found from 11 collinear starts. The list's distances and energies, per U or Np atom, are from rougher runs with fewer k-points, on the structure relaxed from parallel spins. With the two compared states relaxed and with the full k-points, the best other state lies 36 meV per U or Np atom higher. The list leaves out further states, from +22 up.", "It is a half-metal, with its gap in the minority spin. r²SCAN puts the filled 5f levels of uranium and neptunium too high and the empty ones too low, which can close a gap, and then makes its magnetic order and spin polarisation unreliable.", "Spin–orbit coupling takes the ground state's density of states at the Fermi level from 0.18 to 0.22 per eV per atom. The coupling's change in the states at the Fermi level is only rough, above all near a band's edge, since its tetrahedra aren't corrected for the bands' curvature. The states vary steeply with energy near the Fermi level, so their average can be far from the density at that level itself.", "Spin–orbit coupling's changes are from two runs, with it and without it. The run without it is a repeat from larger moments, since a first one ended in another state. The run without it has the ground state's energy to within 3 meV per atom, and no repeat with it ended clearly lower, though a few starts can't rule out a lower state."]}}